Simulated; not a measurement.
{"formula": "In2GeS4", "space_group": "Pnma", "property": "point defect", "of": {"defect": "As on Ge's site"}, "method": {"name": "r²SCAN supercell at one k-point, searched from several starting structures in PBEsol, corrected for its size, and set against HSE06's band edges", "program": "VASP 6.6.1, with our DFT code for the band edges and the permittivity, and pydefect 0.10.1 for the correction"}, "notes": ["Charges from +1 to −1 were calculated, in a supercell of 84 atoms whose images lie 11.7 Å apart. There, at one mean-value k-point, away from Γ, VASP relaxed eleven defect structures with PBEsol, and then, with r²SCAN, the best at each charge that the defect held. A relaxation stops, often at its first step in the second functional, once it is predicted to gain under 4 meV more in the first or 8 meV in the second, and that gain is counted. One that runs out of steps may have up to 50 meV left. The size correction (after Kumagai and Oba) uses a static permittivity of 13 to 21 by axis.", "Only the nearest neighbours are listed, so longer bonds may be left out."], "caution": "Some of these results are doubtful; see the notes after them.", "values": {"host_band_gap_eV": 1.29, "stable_charges": [1, 0], "transition_levels": [{"charges": "+1/0", "above_valence_band_eV": 1.16, "below_conduction_band_eV": 0.14}], "formation_energy_with_fermi_level_at_valence_band_top_eV": {"+1": 0.21, "0": 1.37, "-1": 2.75}, "formation_energy_with_fermi_level_in_mid_gap_eV": 0.86, "growth_for_these_energies": {"favours_the_defect": "most", "chemical_potentials_from_elements_at_0_K_eV": {"As": -0.17, "Ge": 0.0}, "in_equilibrium_with": ["the phases into which the crystal would decompose, in its place", "elemental Ge", "solid GeS₂ from the Materials Project", "solid GeAsS (structure by analogy)"]}, "unpaired_electrons": {"+1": 0, "0": 1}}, "structure": {"cell": {"a": 12.707, "b": 3.891, "c": 12.839}, "sites": [["In", "4c", 0.0711, 0.25, 0.0955], ["In", "4c", 0.1247, 0.25, 0.6371], ["Ge", "4c", 0.3189, 0.25, 0.8662], ["S", "4c", 0.0889, 0.25, 0.4478], ["S", "4c", 0.265, 0.25, 0.1877], ["S", "4c", 0.3803, 0.25, 0.4741], ["S", "4c", 0.4673, 0.25, 0.7421]], "relaxed_in": "r²SCAN", "starting_structure": "a guess, made by putting other elements into another crystal's structure, and relaxing or resizing it with learned potentials"}, "ground_state": {"method": "r²SCAN", "program": "our DFT code", "energy_above_hull_meV_per_atom": 43, "magnetic_order": "none"}, "notes_on_the_results": {"notes": ["Aligned by the mean electrostatic potential, HSE06's valence-band top lies 0.27 eV below r²SCAN's, and its conduction-band bottom 0.13 eV above r²SCAN's, whose gap is 0.90 eV with the supercell's settings. Unless it is said below, a deep level stays put while those edges move, so its depth changes by that edge's shift.", "No negative state was found to be stable in the gap (though the crossing (0/−1) lies only 0.08 eV inside the conduction band).", "At a charge of +1, it has 3 S at 2.31 to 2.36 Å, where Ge had 3 S at 2.47 to 2.50 Å. At a charge of 0, with one unpaired electron and 67% of the atoms' spin on one As, it has 2 S at 2.35 Å, where Ge had 3 S at 2.47 to 2.50 Å (of which 1 S is now 3.15 Å away), and lies 0.6 Å off the site.", "These energies put the crystal 43 meV per atom above its competing phases of other formulas, so it is taken as level with them, which narrows the chemical potentials' range or fixes them.", "The remaining notes are on the crystal's structure and ground state.", "At its size, the gap in r²SCAN is typically 20 to 40% too narrow, by our tests, and can be under half the real one."], "on_the_method": {"known_error": "Twenty donors' levels were 0.15 eV from measured ones on average, but the seven deeper than 0.1 eV were 0.4 off and the worst 1.4; formation energies were 0.5 eV off for Schottky and Frenkel pairs, nearly all in halides, and a like calculation of neutral oxygen vacancies was 0.8 eV off."}}, "run_times": {"this_property": ["Our DFT code, r²SCAN single point (28 atoms, 20 k-points): 21 s on 4 vCPUs (AMD EPYC).", "Our DFT code, HSE06 single point (28 atoms, 24 k-points): 3.4 min on 32 vCPUs (AMD EPYC).", "Our DFT code, r²SCAN single point with band energies (28 atoms, 32 k-points, bands at 4 k-points): 24 s on 4 vCPUs (AMD EPYC).", "Our DFT code, r²SCAN DFPT Γ-point phonons, permittivity and Born charges with their ground state (28 atoms, 40 k-points, 176-point k-mesh for the density and further k-points of its own for the field's response): 5.3 min on 16 vCPUs (AMD EPYC).", "pydefect, finite-size charge corrections, 13 runs: 2 to 4 s each on 4 vCPUs (Intel Xeon), summing to 32 s.", "Its runs, timed or not, include those on the perfect crystal, and any on an element, but not those behind its hull of competing phases."]}}